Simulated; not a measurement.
{"formula": "Na3Ac2PuSe6", "space_group": "C2/m", "property": "refractive index and optical absorption", "method": {"name": "r²SCAN+rVV10 by independent particles, moved to HSE06's gap, without excitons, local fields, phonons or spin–orbit coupling", "program": "dft", "known_error": "We have no test on magnets, and in our tests on 54 other crystals with direct gaps over 1.2 eV, it missed the refractive index measured below the gap by 3% on average."}, "notes": ["Spin–orbit coupling, which is left out, splits a partly filled f shell, and may change the gap and this spectrum markedly.", "The onsets share the error of HSE06's gap. We have no test on such magnets, and in our tests on four magnetic dioxides of actinides HSE06 missed the measured gap by 0.3 eV on average.", "Coordinates of k are in the reciprocal axes of the conventional cell.", "The remaining notes are on the crystal's structure and ground state.", "A partly filled 5f shell has several states in r²SCAN, and a calculation can end in one that is up to 0.1 eV per atom above the lowest, with another gap and another ranking of the magnetic orders.", "r²SCAN puts the filled 5f levels of plutonium too high and the empty ones too low, so the real gap may be much wider than r²SCAN's.", "With spin–orbit coupling a gap in r²SCAN+rVV10 is usually too narrow, so it needn't be nearer the real one than the gap without.", "r²SCAN+rVV10 can choose the wrong magnetic order, or give one to a crystal that really has none."], "caution": "Some of these results are doubtful; see the notes after them.", "values": {"refractive_index_at_long_wavelengths": 2.16, "electronic_permittivity": 4.67, "refractive_index_at_589_nm": 2.24, "refractive_index_at_589_nm_by_polarisation": {"nearly perpendicular to the ab plane": 2.15, "along b": 2.28, "at 3° from a": 2.29}, "birefringence_at_long_wavelengths": 0.115, "birefringence_at_589_nm": 0.135, "abbe_number": 20, "onset_of_direct_absorption_at_1_per_μm_eV": 3.08, "onset_above_band_gap_eV": 0.53, "onset_of_direct_absorption_at_10_per_μm_eV": 4.18, "direct_absorption_at_589_nm_per_μm": 0, "efficiency_of_an_ideal_solar_cell_0.5_μm_thick_by_direct_absorption_percent": 2.1}, "structure": {"cell": {"a": 7.641, "b": 13.195, "c": 7.317, "beta": 110.32}, "sites": [["Na", "2a", 0, 0, 0], ["Na", "4g", 0, 0.3345, 0], ["Ac", "4h", 0, 0.1668, 0.5], ["Pu", "2d", 0, 0.5, 0.5], ["Se", "4i", 0.261, 0, 0.7425], ["Se", "8j", 0.2418, 0.3403, 0.7458]], "relaxed_in": "r²SCAN+rVV10", "starting_structure": "a calculated one from the Alexandria database"}, "ground_state": {"method": "r²SCAN+rVV10", "program": "dft", "energy_above_hull_meV_per_atom": 7, "magnetic_order": "ferromagnetic", "kind_of_order_is_decided_in_this_method": false}, "notes_on_the_results": {"notes": ["Every transition is moved up by 1.89 eV, which makes the least direct gap 2.88 eV, as in HSE06. The band gap in HSE06 is 2.56 eV, and without phonons nothing is absorbed between the two.", "The transition across r²SCAN+rVV10's least direct gap, at the zone-boundary point k = (0, 1, 0), is forbidden or nearly so: its Kane energy 2|p|²/m is under 0.01 eV. The first transition at that point whose mean Kane energy is 1 eV or more lies 2.24 eV higher.", "Some polarisation reaches 1 per μm at 3.05 eV, and at 3.17 eV all of them do, a spread of 0.13 eV. The first polarisation lies nearly perpendicular to the bc plane and the last at 23° from c, 62° apart. In between, the strongest absorption falls back to 1.5 per μm, at 3.12 eV.", "Up to 10 eV, the mean ε₂, smoothed by 0.1 eV, has peaks of 0.17 at 3.2 eV, 5.6 at 5.9 eV and 8.2 at 8.2 eV.", "Sunlight (AM1.5G) offers 5.5 mA/cm² above the band gap of 2.56 eV, of which a film 500 nm thick on a mirror, with no reflection at its front, absorbs 1.0 by direct transitions. With only the radiative loss of a perfect absorber with that gap, a film's efficiency would be 2.1%. With so indirect a gap a real film also absorbs with a phonon's help, as silicon does, and could be far more efficient. That is as uncertain as the absorption near the edge.", "The shift exceeds the gap that it corrects, so the strength of the absorption near the edge is uncertain. Where that absorption is strong, the index is uncertain too, even at long wavelengths. In a magnet one shift for all transitions is crude, and those within an ion's own shell, which colour many such crystals, are missing. With Pu, spin–orbit coupling could lower the edge by anything from almost nothing to about 1.2 eV, and no value from this spectrum is corrected for that. If p, d or f levels of Pu form a band edge, spin–orbit coupling mixes them, which can brighten a weak or forbidden transition, though not one that parity forbids, and can shrink the spread between polarisations. r²SCAN+rVV10 misplaces the f levels of Pu, so the transitions from or to them are unreliable.", "The remaining notes are on the crystal's structure and ground state.", "The ground state's moments on plutonium are the spins alone, without the orbital moments that spin–orbit coupling brings. The real moments on plutonium, and their order, may be quite different, or they may vanish.", "The magnetic order is undecided, since the lowest states are too close to rank with confidence."]}, "run_times": {"this_property": ["HSE06 single point with band energies, 2 runs (12 atoms, 20 k-points, bands at 4 k-points, spin-polarised): 7.8 to 8.0 min each on 32 vCPUs (Intel Xeon).", "PBEsol+U single point, 2 runs (12 atoms, 8 k-points, spin-polarised): 17 to 25 s each on 4 vCPUs (Intel Xeon).", "PBEsol+U search for the lowest filling of the orbitals (12 atoms, 8 k-points, spin-polarised, light settings): 63 s on 4 vCPUs (Intel Xeon).", "r²SCAN+rVV10 single point with independent-particle optics, 2 runs (12 atoms, 180 k-points, spin-polarised): 2.8 min (1 k-point for the optics, 56 empty bands) and 32 min (98 empty bands, k·p interpolation between the k-points) on 16 vCPUs (Intel Xeon).", "Together these used 18 vCPU-hours."]}}